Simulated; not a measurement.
{"material": "amorphous In₆₉Sn₁₉W₇Mg₅ oxide", "nominal_atomic_percent": {"In": 25.79, "Mg": 1.87, "O": 62.62, "Sn": 7.1, "W": 2.62}, "how_its_cells_were_made": "The learned potential PET-MAD-S 1.6 cooled 6 melts of about 101 atoms (starting temperature 3200 to 3500 K) at 73 to 670 K/ps, with its pressure corrected to DFT's, to 45% of their starting temperature, and then to 300 K in a few ps. VASP, in r²SCAN+rVV10 without spin, then relaxed each glass's atoms and volume at 0 K. Springs kept the hot anions from pairing. So fast a quench leaves more disorder than a real glass has, and the composition may really crystallise or unmix.", "cell": "Number 6 of 6. One cell's values scatter about the glass's.", "atoms_in_the_cell": {"In": 26, "Mg": 1, "O": 63, "Sn": 7, "W": 3}, "structure": {"method": "A learned potential's quench, last relaxed in r²SCAN+rVV10 by our DFT code.", "cubic_cell_side_angstrom": 11.064, "positions_angstrom": {"In": [[6.65, 9.39, 6.25], [0.18, 3.62, 7.43], [8.77, 2.94, 5.5], [0.54, 10.85, 6.46], [10.92, 6.51, 9.79], [1.41, 0.25, 3.01], [2.79, 6.11, 3.23], [10.16, 8.95, 1.33], [3.76, 0.96, 0.43], [8.61, 6.09, 7.26], [8.39, 3.36, 9.3], [5.67, 5.7, 1.57], [9.54, 9.53, 8.61], [7.86, 11.01, 0.02], [5.74, 3.08, 6.42], [2.85, 5.58, 6.47], [3.29, 8.72, 1.36], [5.66, 5.31, 8.92], [3.04, 4.76, 0.33], [3.7, 0.26, 6.46], [0.75, 3.76, 3.73], [2.99, 8.65, 5.12], [5.44, 9.31, 9.47], [6.08, 1.22, 8.75], [5.32, 0.06, 3.61], [9.33, 10.31, 4.36]], "Mg": [[8.82, 0.89, 7.33]], "O": [[2.35, 0.35, 9.69], [9.77, 6.51, 5.53], [10.69, 3.75, 5.41], [10.63, 10.52, 2.7], [10.21, 3.41, 2.33], [5.45, 4.06, 4.58], [1.65, 4.07, 1.78], [9.21, 7.55, 8.68], [0.59, 2.55, 9.44], [4.78, 9.84, 5.22], [6.96, 7.33, 6.31], [4.64, 1.55, 2.3], [6.39, 3.3, 8.62], [8.53, 10.01, 6.83], [1.87, 1.28, 7.06], [10.39, 5.33, 8.18], [0.65, 9.08, 8.03], [3.6, 6.7, 1.35], [2.59, 10.64, 1.45], [9.35, 2.81, 7.58], [4.98, 5.01, 10.78], [8.08, 1.13, 9.34], [8.17, 9.7, 1.63], [3.3, 2.77, 10.52], [2.13, 10.59, 5.0], [10.52, 0.29, 8.28], [0.61, 5.99, 3.51], [9.98, 0.88, 5.47], [7.22, 1.63, 6.37], [5.61, 10.47, 7.75], [0.55, 1.45, 0.81], [9.57, 7.23, 0.23], [5.53, 0.17, 10.56], [2.23, 8.22, 3.18], [7.26, 9.86, 4.15], [7.71, 1.67, 1.14], [9.84, 7.96, 3.2], [4.08, 6.78, 5.02], [2.21, 4.01, 7.7], [2.63, 4.45, 4.63], [9.39, 3.46, 0.03], [10.86, 9.12, 5.28], [3.55, 8.89, 10.2], [1.09, 5.03, 10.54], [6.69, 7.4, 0.85], [7.43, 4.55, 1.61], [2.05, 2.08, 3.62], [7.61, 9.35, 9.84], [10.09, 10.27, 10.69], [6.41, 6.74, 3.4], [7.54, 4.7, 6.07], [3.15, 9.38, 7.46], [6.04, 7.37, 9.14], [1.14, 8.12, 10.37], [4.14, 4.47, 2.32], [2.54, 6.83, 8.31], [4.62, 1.58, 5.0], [5.16, 9.47, 2.25], [1.49, 7.18, 5.69], [4.35, 1.88, 7.75], [4.9, 5.12, 6.99], [8.02, 2.68, 3.59], [7.79, 5.44, 9.34]], "Sn": [[0.31, 3.41, 0.43], [3.9, 2.99, 3.66], [5.97, 5.93, 5.26], [7.81, 7.32, 10.23], [2.58, 2.26, 8.7], [0.39, 0.58, 10.09], [6.89, 8.51, 2.55]], "W": [[10.96, 7.34, 4.57], [2.22, 8.5, 8.84], [8.42, 3.12, 1.9]]}}, "density": {"method": "The volume that VASP's r²SCAN+rVV10 gave after the learned potential's quench.", "known_error": "It was 4% from the measured density (root mean square) in 45 oxide glasses and dense films.", "g_per_cm3": 6.62}, "thermal_conductivity": {"method": "Calculated by the harmonic theory of Allen and Feldman, in r²SCAN+rVV10 without spin, by our plane-wave PAW DFT code. That relaxed the cell's atoms again at its volume, to 0.003 eV/Å, and found its force constants by perturbation theory, at 500 eV and Γ. They were interpolated to 4×4×4 wavevectors, with the long-ranged forces of the Born charges. A mode's diffusivity sums its couplings to the others by the heat flux, and we gave that sum's delta function a Gaussian's standard deviation of 1 meV, which is four spacings of the lower half of the modes. The modes have Bose–Einstein statistics, and the structure is frozen at every temperature. Anharmonicity, the long free paths of sound waves, any electrons' heat and a film's interfaces are left out.", "known_error": "It usually reads low, and it failed its check on films. For about 55 bulk oxide glasses at room temperature, it gave a median 0.8 of the measured value, and 0.65 to 1.1 for eight in ten. About a quarter of those were measured as diffusivities, which we multiplied by our own heat capacities. For 19 oxide and nitride films the median was 0.8 too, but that range was 0.5 to 1.6, and it predicted the changes between one laboratory's films no better than assuming none. In–Zn and In–Ga–Zn oxides read 0.45 to 0.75, and no oxide of Hf or Zr could be checked. Other temperatures are nearly unchecked, and the cold values can be much lower still, as Si₃N₄'s was at 100 K.", "at_300_k_w_per_m_k": 0.742, "along_x_y_and_z_at_300_k_w_per_m_k": [0.683, 0.802, 0.74], "by_temperature_w_per_m_k": {"100 K": 0.416, "150 K": 0.544, "200 K": 0.635, "250 K": 0.698, "300 K": 0.742, "400 K": 0.796, "500 K": 0.825, "600 K": 0.842}}, "dielectric_response": {"method": "Perturbation theory in r²SCAN+rVV10 by our DFT code, on a shifted 2×2×2 mesh, with the ions' part from the harmonic modes at Γ. One soft mode can dominate that part in a cell.", "known_error": "These weren't themselves checked against measurements. In 356 oxide cells both constants were a median 2% above those of a method in VASP, whose static constant erred by about 25% against measured oxides. That one was 1.6 to 1.8 times too high for five of nine films with much La or Zr, and only 0.4 to 0.6 of the four highest measured constants, those of Nb₂O₅, SrTa₂O₆, LaLuO₃ and a bismuth borate.", "electronic_dielectric_constant": 4.27, "static_dielectric_constant": 16.7, "mean_born_charges_e": {"In": 3.35, "Mg": 2.07, "O": -2.13, "Sn": 3.97, "W": 5.65}}, "notes_on_the_results": {"remarks": ["3 of the 6 melts showed Bragg peaks at first, and ended amorphous only when cooled again, faster."]}, "run_times": ["r²SCAN+rVV10 relaxation, perturbation theory with a field and Allen–Feldman sums in our DFT code (100 atoms): 716 s on 16 vCPUs (AMD EPYC)."]}